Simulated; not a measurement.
{"formula": "Ba4YNp3O12", "space_group": "C2/m", "property": "relaxed structure and formation energy", "method": {"name": "r²SCAN", "program": "dft", "known_error": "On compounds of Pa to Cm in our tests, with or without rVV10, it missed over 50 measured formation enthalpies by 0.07 to 0.08 eV per atom and 147 volumes by 2.2% on average."}, "notes": ["A learned potential took the relaxation's first steps, and DFT finished it. No distortion of lower symmetry was looked for, except any that an order of spins or orbitals brings, so the crystal may be unstable against one.", "The values with spin–orbit coupling rest on a further run, with no atom moved and the spins started along c. All the others leave it out. With Pa to Cm we haven't tested the coupling's effect on the formation energy against measurement, and it can differ much between functionals and between programs.", "The hull is built from a list of measured and predicted phases of these elements, in the same method. Most of those were relaxed by a learned potential and then loosely by DFT, which in a few left the potential's cell as it was.", "In our tests the cohesive energies of 22 transition metals missed by 0.4 eV per atom on average, and a compound carries its elements' errors in proportion.", "In our tests the cohesive energies of Th to Cm missed by up to 1 eV per atom.", "A label such as Ba1 counts that element's sites, in the structure's order.", "The formation energy is relative to bcc Ba, hcp Y (ferromagnetic in r²SCAN, unlike the real metal; the moments lower that metal by about 40 meV per Y atom), α-Np and O₂ molecules.", "Our list of phases has no other structure of this formula, so none was compared.", "A partly filled 5f shell has several states in r²SCAN, and a calculation can end in one that is up to 0.1 eV per atom above the lowest, with another gap and another ranking of the magnetic orders. An order of the 5f electrons can distort a crystal far more here than it really does: in our tests it strained a cubic one by 3.5%.", "The moments on neptunium are the spins alone, without the orbital moment, which opposes the spin and is usually as large or larger. The real moments on neptunium, and their order, may be quite different, or they may vanish.", "Neptunium has no stable isotope, so this crystal is radioactive.", "With spin–orbit coupling a gap in r²SCAN is usually too narrow, so it needn't be nearer the real one than the gap without.", "r²SCAN can choose the wrong magnetic order, or give one to a crystal that really has none."], "caution": "Some of these results are doubtful; see the notes after them.", "values": {"formation_energy_eV_per_atom": -3.427, "energy_above_hull_meV_per_atom": 21, "cohesive_energy_eV_per_atom": 6.4, "band_gap_eV": 0.67, "gap_is_direct": false, "least_direct_gap_eV": 0.73, "density_g_per_cm3": 7.61, "volume_Å3_per_atom": 16.82, "magnetic_order": "ferrimagnetic", "kind_of_order_is_decided_in_this_method": false, "net_moment_μB_per_formula_unit": 2.0, "formation_energy_with_spin_orbit_eV_per_atom": -3.438, "band_gap_with_spin_orbit_eV": 0.5, "dimensions_of_bonding": 3, "is_polar": false, "nearest_neighbours_Å": {"Np–O": 2.1, "Y–O": 2.25, "Ba–O": 2.68}, "neighbours": {"Ba1": "8 O (4 at 2.89 and 4 at 2.91 Å) [BaO₈ cube; 4 more O at 3.50 to 3.55 Å]", "Ba2": "12 O (2 at 2.68, 2 at 2.72 and 8 at 3.33 Å) [distorted BaO₁₂ cuboctahedron]", "Ba3": "12 O at 2.86 to 3.32 Å", "Y": "6 O (4 at 2.25 and 2 at 2.31 Å) [YO₆ octahedron]", "Np1": "6 O (2 at 2.10 and 4 at 2.17 Å) [NpO₆ octahedron]", "Np2": "6 O (2 at 2.19, 2 at 2.22 and 2 at 2.28 Å) [NpO₆ octahedron]", "O1": "2 Np at 2.22 Å (157° apart) and 3 Ba (1 at 2.68 and 2 at 3.14 Å)", "O2": "1 Np at 2.10 Å, 1 Y at 2.31 Å and 3 Ba (1 at 2.72 and 2 at 3.14 Å)", "O3": "1 Np at 2.19 Å, 1 Y at 2.25 Å and 4 Ba (2 at 2.87 to 2.91 and 2 at 3.29 to 3.33 Å)", "O4": "2 Np at 2.17 and 2.28 Å (163° apart) and 4 Ba (2 at 2.86 to 2.89 and 2 at 3.32 to 3.33 Å)"}, "shortest_distances_of_other_pairs_Å": {"Ba–Y": 3.79, "Ba–Np": 3.79}, "lowest_mixture_of_other_formulas": [{"formula": "BaNpO3", "space_group": "Pnma", "share_of_atoms": 0.5, "formation_energy_eV_per_atom": -3.433, "structure_is_by_analogy": true}, {"formula": "Ba2YNpO6", "space_group": "C2/m", "share_of_atoms": 0.5, "formation_energy_eV_per_atom": -3.464, "structure_is_from": "Alexandria"}], "energy_above_that_mixture_meV_per_atom": 21}, "structure": {"cell": {"a": 8.691, "b": 12.443, "c": 7.581, "beta": 124.84}, "sites": [["Ba", "2a", 0, 0, 0], ["Ba", "2b", 0, 0.5, 0], ["Ba", "4f", 0.25, 0.25, 0.5], ["Y", "2c", 0, 0, 0.5], ["Np", "2d", 0, 0.5, 0.5], ["Np", "4e", 0.25, 0.25, 0], ["O", "4g", 0, 0.2849, 0], ["O", "4i", 0.2932, 0, 0.5625], ["O", "8j", 0.0899, 0.1282, 0.7498], ["O", "8j", 0.1584, 0.3774, 0.7422]], "relaxed_in": "r²SCAN", "before_relaxation": {"source": "a calculated one from the Alexandria database", "space_group": "Im-3m", "cell": {"a": 8.824}, "sites": [["Ba", "8c", 0.25, 0.25, 0.25], ["Y", "2a", 0, 0, 0], ["Np", "6b", 0, 0.5, 0.5], ["O", "12d", 0.25, 0, 0.5], ["O", "12e", 0.2563, 0, 0]]}}, "notes_on_the_results": {"notes": ["The crystal's relaxation moved far from the starting structure.", "The crystal's relaxation began in space group Im-3m with 20 atoms in the primitive cell, and didn't keep that symmetry.", "Through its 8 O, Ba1 shares faces with 2 Ba, edges with 4 Ba, 2 Y and 6 Np, and corners with 8 Ba. Through its 12 O, Ba2 shares faces with 6 Ba, 2 Y and 6 Np, and corners with 8 Ba. Through its 12 O, Ba3 shares faces with 4 Ba, 2 Y and 6 Np, edges with 2 Ba, and corners with 12 Ba. Through its 6 O, Y shares faces with 6 Ba, edges with 2 Ba, and corners with 6 Np. Through its 6 O, each Np shares faces with 6 Ba, edges with 2 Ba, and corners with 2 Y and 4 Np (Np–O–Np 157 to 163°).", "The magnetic order is undecided, since most of the net moment is that of Np spins, alone or in chains or layers, on which the other spins' couplings largely cancel, and no order was obtained that differs only in that these alternate.", "The starting structure's symmetry leaves electrons in a partly filled degenerate level, so strains that split it were tried too, and led to this state.", "Spin–orbit coupling, which the search of orders leaves out, splits an f shell's levels by itself, so the real crystal may gain nothing by distorting.", "The band gap runs from the top of the valence bands at Γ in the minority spin to the bottom of the conduction bands at the zone-boundary point k = (0.5, 0.5, −0.5) in the other. The least direct gap within one spin lies at the zone-boundary point k = (0.5, 0.5, −0.5). r²SCAN puts the filled 5f levels of neptunium too high and the empty ones too low, so the real gap may be much wider than r²SCAN's, as it was by 1.5 to 2 eV in our tests of three dioxides. Here k is in the reciprocal axes of the conventional cell.", "Spin–orbit coupling changes the gap by at most a third, and on average narrows the direct gaps by under a third of the least one, so the bands are taken not to be inverted by it."]}, "run_times": {"relaxation_and_ground_state": ["The learned potential PET-OMat, first guess at the structure, which DFT may not use (20 atoms): 11 s on 4 vCPUs (AMD EPYC).", "r²SCAN single point, 11 runs (20 atoms): from 14 s (3×3×3 k-mesh, spin-polarised) to 2.3 min (4×4×4 k-mesh, spin-polarised, light settings) on 4 vCPUs, summing to 10 min.", "r²SCAN single point, 24 runs (spin-polarised): from 21 s (40 atoms, 54 k-points, light settings) to 5.5 min (20 atoms, 6×6×6 k-mesh) on 16 vCPUs, summing to 43 min.", "r²SCAN relaxation, 7 runs (spin-polarised): from 67 s (20 atoms, 5×5×5 k-mesh, 5 steps) to 13 min (40 atoms, 32 k-points, 7 steps) on 16 vCPUs, summing to 37 min.", "r²SCAN relaxation (20 atoms, 5×5×5 k-mesh, spin-polarised, 25 steps): 66 min on 32 vCPUs (AMD EPYC).", "r²SCAN relaxation, with its SCF unconverged, 2 runs (20 atoms, 5×5×5 k-mesh, spin-polarised): 76 s to 2.6 min each on 16 vCPUs (Intel Xeon).", "r²SCAN single point with band energies, 3 runs (20 atoms, spin-polarised): from 1.8 min (48 k-points, bands at 20 k-points) to 8.0 min (6×6×6 k-mesh, bands at 236 k-points) on 16 vCPUs (Intel Xeon), summing to 17 min.", "r²SCAN+SOC single point with band energies, 2 runs (20 atoms, 48 k-points): 13 min (bands at 20 k-points) and 31 min (with a search for the band edges over many further k-points) on 16 vCPUs (Intel Xeon).", "Together these used 75 vCPU-hours."]}}